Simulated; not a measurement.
{"formula": "TaO2", "space_group": "I4_1/a", "property": "Seebeck coefficient against doping and temperature", "of": {"carriers": "electrons"}, "method": {"name": "Boltzmann equation at a constant relaxation time, on HSE06's bands with spin–orbit coupling, as our own script fitted them to its levels and r²SCAN's", "program": "The DFT code and BoltzTraP2 26.3.1", "known_error": "In our tests on 16 doped crystals with gaps under 1 eV in r²SCAN, it missed 66 measured coefficients by 20 μV/K in the median, and nine in ten by under 70. Our checks add no k-points between the lines that a note describes, so a value can occasionally be off by several times what they show, above all where many bands cross near an edge, as in a supercell."}, "notes": ["Each mass is that of one parabolic band with as many electrons and the same conductivity or Seebeck coefficient. Those are of the electrons alone, and count the undoped crystal's own among them.", "The values without an axis are for grains of all orientations side by side.", "While one sign of carrier conducts, the coefficient depends on how the relaxation time changes with energy, and not on its length. The second set of values has scattering in proportion to the density of states, which in doped crystals missed measurements by more, nearly always falling short, and sometimes had the wrong sign.", "Doping only moves the Fermi level in the static crystal's bands, which is crude at 10²¹ per cm³. Phonon drag and polarons are left out, and whether the crystal can be so doped or so heated isn't calculated."], "caution": "Some of these results are doubtful; see the notes after them.", "structure": {"origin_choice": 2, "cell": {"a": 13.748, "c": 5.946}, "sites": [["Ta", "16f", 0.1152, 0.1244, 0.4745], ["Ta", "16f", 0.1252, 0.3834, 0.2236], ["O", "16f", 0.0121, 0.3742, 0.9901], ["O", "16f", 0.0263, 0.3756, 0.503], ["O", "16f", 0.1249, 0.0246, 0.7488], ["O", "16f", 0.125, 0.012, 0.2574]], "relaxed_in": "r²SCAN", "starting_structure": "a calculated one from the Open Quantum Materials Database"}, "values": {"net_doping_per_cm3": [1e+18, 1e+19, 1e+20, 1e+21], "seebeck_coefficient_microvolt_per_K": {"300 K": [-642, -444, -255, -112], "600 K": [-753, -555, -359, -177], "900 K": [-761, -601, -403, -210]}, "seebeck_coefficient_with_scattering_by_density_of_states_microvolt_per_K": {"300 K": [-568, -371, -182, -53], "600 K": [-678, -480, -285, -122], "900 K": [-718, -544, -348, null]}, "seebeck_coefficient_by_axis_microvolt_per_K": {"a": {"300 K": [-645, -447, -258, -113], "600 K": [-755, -557, -361, null], "900 K": [null, null, null, null]}, "c": {"300 K": [-636, -438, -249, -111], "600 K": [-750, -552, -356, -175], "900 K": [-734, -595, -398, -204]}}, "conductivity_over_relaxation_time_1e18_per_ohm_m_s": {"300 K": [0.015, 0.15, 1.5, 13], "600 K": [0.013, 0.13, 1.3, 13], "900 K": [null, null, null, null]}, "conductivity_over_relaxation_time_by_axis_1e18_per_ohm_m_s": {"a": {"300 K": [0.015, 0.15, 1.5, 14], "600 K": [0.014, 0.14, 1.4, null], "900 K": [null, null, null, null]}, "c": {"300 K": [0.015, 0.15, 1.4, 12], "600 K": [0.012, 0.12, 1.2, 11], "900 K": [0.012, 0.11, 1.1, 10]}}, "undoped_seebeck_coefficient_microvolt_per_K": {"600 K": -678, "900 K": -491}, "undoped_seebeck_coefficient_with_scattering_by_density_of_states_microvolt_per_K": {"600 K": -851, "900 K": -589}, "undoped_seebeck_coefficient_by_axis_microvolt_per_K": {"a": {"600 K": -896, "900 K": null}, "c": {"600 K": null, "900 K": -300}}, "undoped_conductivity_over_relaxation_time_1e18_per_ohm_m_s": {"600 K": 3.2e-05, "900 K": 0.0041}, "undoped_conductivity_over_relaxation_time_by_axis_1e18_per_ohm_m_s": {"a": {"600 K": 3e-05, "900 K": null}, "c": {"600 K": 3.6e-05, "900 K": 0.0043}}, "undoped_carriers_of_each_sign_per_cm3": {"600 K": 1800000000000000.0, "900 K": 2.6e+17}, "fermi_level_above_the_conduction_band_bottom_eV": {"300 K": [-0.12, -0.06, 0.0, 0.1], "600 K": [-0.32, -0.2, -0.07, 0.07], "900 K": [-0.53, -0.35, -0.17, 0.03]}, "conductivity_mass_in_electron_masses": {"300 K": [1.9, 1.9, 1.9, 2.1], "600 K": [2.1, 2.1, 2.1, 2.2], "900 K": [null, null, null, null]}, "seebeck_mass_in_electron_masses": {"300 K": [3.2, 3.2, 3.3, 4.1], "600 K": [3.7, 3.7, 3.8, 3.9], "900 K": [3.6, 3.6, 3.6, 3.5]}, "highest_power_factor_over_relaxation_time_1e10_W_per_m_K2_s": {"300 K": 17, "600 K": null, "900 K": null}, "doping_at_that_power_factor_per_cm3": {"300 K": 1e+21, "600 K": null, "900 K": null}, "seebeck_coefficient_at_that_power_factor_microvolt_per_K": {"300 K": -112, "600 K": null, "900 K": null}, "gap_of_these_bands_eV": 1.32}, "ground_state": {"method": "r²SCAN", "program": "dft", "energy_above_hull_meV_per_atom": 44, "magnetic_order": "none"}, "notes_on_the_results": {"notes": ["The bands are r²SCAN's, corrected by a fit to HSE06's own levels at 36 k-points. Near the edges the fit misses a point that is left out of it by about 5 meV, on average.", "The bands have a gap of 1.32 eV, against a gap of 0.68 eV in r²SCAN with spin–orbit coupling.", "Within 0.3 eV of their bottom, the conduction bands have minima at the zone-boundary point k = (1, 0, 0) (one valley, shared by 2 bands), at the zone-boundary point k = (1, 0, 0) (one valley, shared by 2 bands, 0.12 eV higher) and at Γ (one valley, 0.20 eV higher). Here k is in the reciprocal axes of the conventional cell. Valleys with a barrier of under 15 meV between them count as one. Where two bands cross, the interpolation can make the crossing look like a valley.", "The sums count the calculated bands' states within 1.2 eV of the band edges, with BoltzTraP2's limit on the Fermi function's argument (fd._FD_XMAX) set to 60. For the second set, our script finds the mean squared velocity at each energy in bins of 0.005 meV, on up to eight randomly shifted k-meshes.", "BoltzTraP2 interpolated the bands from 260 k-points that symmetry leaves distinct, and misses further points near the edges by about 1 meV. The crystal's lattice planes lie up to 9.7 Å apart, so each k-point near a band edge was put on a line of 12 across the zone, at right angles to those planes. As a check, the sums were repeated with lines of half as many, with other random shifts. That changes the given tables of Seebeck coefficients and conductivities by 5% or less, with a coefficient's size taken as at least 86 μV/K and at most 500. Any that it changes by over 5%, or doesn't give, is null, as is an axis's coefficient wherever its conductivity is. So is any mass or power factor that rests on one, or itself changes by over 10%, or whose best doping isn't settled.", "The undoped crystal's own electrons and holes change the coefficient by 10 μV/K or more up to 10¹⁸ per cm³ at 900 K, and the second set's often at heavier doping and lower temperature too. Those values hang on the gap, and on giving electrons and holes the same relaxation time.", "The undoped values hang on the gap, and the coefficient above all on the assumption that electrons and holes have the same relaxation time. At 600 K they hold only for a perfect crystal, since a real one's defects can outnumber so few carriers. At 300 K so few carriers cross the gap that they aren't given.", "The highest power factor is sought among the dopings of 10¹⁷ to 10²¹ per cm³ that give the coefficient the carriers' own sign, and leave the Fermi level within 0.5 eV of the gap. At 300 K it is still rising at one of those limits.", "The remaining notes are on the crystal's structure and ground state.", "At its size, the gap in r²SCAN is typically 20 to 40% too narrow, by our tests, and can be under half the real one."]}, "run_times": {"this_property": ["r²SCAN+SOC single point with band energies, 7 runs (48 atoms, 45 k-points): from 30 s (bands at 6 k-points) to 3.0 min (bands at 38 k-points) on 16 vCPUs, summing to 13 min.", "Gaussian-process model of a hybrid's correction to the bands, 3 runs: 1 to 2 s each on 4 vCPUs (Intel Xeon), summing to 4 s.", "HSE06+SOC single point with band energies, 5 runs (48 atoms, 3×3×3 k-mesh, bands at 6 k-points, light settings): 11 to 16 min each on 16 vCPUs (Intel Xeon), summing to 73 min.", "r²SCAN+SOC single point with band energies, 5 runs (48 atoms, 45 k-points): from 91 s (bands at 38 k-points) to 2.8 min (bands at 37 k-points) on 16 vCPUs (Intel Xeon), summing to 11 min.", "BoltzTraP2, band interpolation and Boltzmann transport, 2 runs (48 atoms, 18 bands): 10 s (95 irreducible k-points) and 13 s (260 irreducible k-points) on 4 vCPUs (AMD EPYC).", "BoltzTraP2, band interpolation and search for valleys (48 atoms, 18 bands, 77 irreducible k-points): 3 s on 4 vCPUs (AMD EPYC).", "Together these used 26 vCPU-hours."]}}